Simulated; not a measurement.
{"formula": "Cu6SnWSe8", "space_group": "F-43m", "property": "piezoelectric response", "method": {"name": "r²SCAN, from the Berry phases and stresses of strained cells, the Born charges and the vibrations at Γ, at 0 K", "program": "dft", "known_error": "In our tests of r²SCAN on three crystals like wurtzite, d₃₃ was 2 to 20% from the measured one, and a soft crystal's coefficients, or those whose electrons' and atoms' parts largely cancel, can be much further off."}, "notes": ["The coefficients are the independent ones of one domain, in Voigt's notation, with x along a and y in the plane of a and b. e is for a held strain, and d for a free crystal.", "The values leave out spin–orbit coupling.", "The remaining notes are on the crystal's structure and ground state.", "r²SCAN puts Cu's and Ag's filled d levels too high, so such a compound's gap is typically 0.6 to 1.1 eV too narrow, and can close."], "caution": "Some of these results are doubtful; see the notes after them.", "values": {"largest_longitudinal_e_C_per_m2": 0.03, "largest_longitudinal_d_pC_per_N": 0.6, "largest_shear_d_pC_per_N": 1.0, "size_of_hydrostatic_d_pC_per_N": 0.0, "largest_longitudinal_g_mV_m_per_N": 6.0, "largest_thickness_coupling_k2_percent": 0.0, "largest_shear_thickness_coupling_k2_percent": 0.0, "largest_clamped_film_e31f_C_per_m2": 0.03, "largest_harvesting_figure_GPa": 0.0, "e_C_per_m2": {"e14": -0.03}, "d_pC_per_N": {"d14": -1.0}, "elastic_constants_GPa": {"C11": 73.3, "C12": 43.1, "C44": 28.5}}, "structure": {"cell": {"a": 11.293}, "sites": [["Cu", "24f", 0.2468, 0, 0], ["Sn", "4c", 0.25, 0.25, 0.25], ["W", "4a", 0, 0, 0], ["Se", "16e", 0.3816, 0.3816, 0.3816], ["Se", "16e", 0.8775, 0.8775, 0.8775]], "relaxed_in": "r²SCAN", "starting_structure": "a calculated one from the Open Quantum Materials Database"}, "ground_state": {"method": "r²SCAN", "program": "dft", "energy_above_hull_meV_per_atom": 0, "magnetic_order": "none"}, "notes_on_the_results": {"notes": ["The longitudinal e is largest in size along [111], at −0.03 C/m². Of that, −0.28 comes from the electrons with the atoms held, and +0.25 from the atoms' shifts, to which the vibration at 195 cm⁻¹ (52% Cu and 47% Se, by kinetic energy) gives +0.18.", "A plate's most nearly longitudinal thickness vibration has a coupling k² of under 0.1%, however the plate is cut. A shear thickness vibration's k² is under 0.1% in any cut.", "In a film that its substrate holds in the plane, the transverse coefficient e₃₁,f, which is the charge on its faces for a stretch in the plane, is up to 0.03 C/m² in size, with the film's normal along (x, y, z) = (0.55, 0.55, 0.63). The harvesting figure e₃₁,f²/ε is under 0.1 GPa.", "In size, the largest longitudinal d is 0.6 pC/N, along [111]. The largest voltage coefficient g of a plate with electrodes on its faces, which is d over the free crystal's permittivity, both along its normal, is 6.0 mV m/N, along [111]. The largest shear coefficient of any cut is 1.0 pC/N in size, with the field along [001], and the shear in the plane normal to the field. The crystal isn't polar, so an equal pressure on all sides gives no polarisation.", "No total e here reaches 0.1 C/m², and two programs' values can differ by 0.02 C/m², so e and the figures that follow from it are rough.", "The remaining notes are on the crystal's structure and ground state.", "The ground state's band edges weren't searched for again with spin–orbit coupling, so its gap with that may be too wide."]}, "run_times": {"this_property": ["r²SCAN DFPT Γ-point phonons, permittivity and Born charges with their ground state (16 atoms, 5×5×5 k-mesh, further k-points of its own for the field's response): 3.0 min on 16 vCPUs (AMD EPYC).", "r²SCAN single point with Berry-phase polarisation, 3 runs (16 atoms, 6×6×6 k-mesh): 88 s to 2.3 min each on 16 vCPUs (AMD EPYC), summing to 5.7 min.", "Together these used 2.3 vCPU-hours."]}}